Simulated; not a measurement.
{"step": "NiCp(NO)* → Ni(NO)* + (Cp)*", "covered_by": "Ni*, 21 in the cell, or 22.4 a nm²", "abbreviations": {"Cp": "cyclopentadienyl, C5H5"}, "face": "NiAl(110)", "about": "Part of a network of reactions for the thermal atomic layer deposition of NiAl on itself. The slab was cut from the crystal at rev-vdW-DF2's lattice (a = 2.881 Å), and is 6.2 Å thick, with its lowest 50% of atoms held and Al and Ni outermost. In rev-vdW-DF2 it had the lowest surface energy of 8 endings of 5 low-index faces that aren't polar, each in its smallest cell, at chemical potentials midway between those of the film's equilibria with its two neighbouring solids. In rev-vdW-DF2's tests of this slab with Cl, CO and an adatom, a finer k-mesh than the energies' moved an energy of adsorption by up to 0.02 eV (1.2%), a wider cell (where the site was the same) by 0.01 eV (1.1%), and more held layers by 0.04 eV (2.9%), where the percentages are of those energies' mean size.", "method": "Plane-wave PAW DFT in our DFT code. rev-vdW-DF2 made the structures and vibrations, from starts that learned potentials proposed, and r²SCAN+rVV10, optB88-vdW and RPBE are single points on those structures. optB88-vdW is close kin to rev-vdW-DF2, so their agreement shows little. RPBE has no dispersion, so it binds large fragments too weakly, to the slab and to each other. A star marks what is adsorbed. Energies are electronic, with no zero-point energy unless they say so. PET-MAD ran with D3 dispersion. The slab is Al32Ni32, with its lowest 32 atoms held, in a cell of 0.94 nm² by 25 Å, with a dipole correction. Its k-mesh is 2×2 shifted for structures and 3×3 for energies, which are extrapolated from a Gaussian smearing of 0.2 eV. Each energy had a search for lower electronic states. rev-vdW-DF2's also tested for a magnet, and the other methods have spin only where it found one. In a bond or a structure the slab's atoms are marked (s) and the layer's (l), and z is from the slab's highest atom under the layer alone. Atoms count as bonded within 1.22 times the sum of their covalent radii plus 0.1 Å, and hollows of different stacking aren't told apart. Wavenumbers are with the slab held still, so by the reduced mass the stretch of a bond to one of its atoms is too low, by up to about half where that atom is much the lighter. The layer is held still too, so the stretch of a heavy atom's bond to one of its light atoms can be several times too low. The layer serves as the surface. Its atoms stay near their places in the lowest arrangement found in which all touch the slab, and none of the slab's moves by over about 1.8 Å. Each energy is taken against that layer alone. Whatever the equation names is added to the whole layer. Whether such a layer would form, or last at a process's temperature, isn't tested here. Each reactant and product is at its lowest found, in a cell of its own with the whole layer.", "the_layer_alone_in_rev-vdW-DF2": {"copies_by_their_bonds": {"Ni to 1 Al and 1 Ni": 8, "Ni to 2 Al and 1 Ni": 6, "Ni to 1 Al": 4, "Ni to 2 Al and 2 Ni": 2, "Ni to 1 Ni": 1}, "contacts_of_bonding_length_between_copies": {"Ni–Ni": 63}}, "search": "The learned potential PET-MAD began 32 scans, and refined the lowest. DFT tried 2 of its lowest paths, and a lower one may exist. Moves between sites are taken to be faster than the step.", "known_errors": ["Against 15 barriers of small molecules on Ru, Rh, Ir and NiAl, derived from measurements (three are those of functionals that match molecular beams, one of them RPBE), the mean absolute error was 0.41 eV (46% of the mean size) in rev-vdW-DF2, 0.50 (55%) in r²SCAN+rVV10, 0.35 (39%) in optB88-vdW and 0.16 (18%) in RPBE. On average rev-vdW-DF2 put the 7 from the gas 0.56 eV (77%) too low, the 5 splittings on the surface 0.29 eV (31%) too low and the 3 recombinations 0.28 eV (22%) too high. In rev-vdW-DF2, 29 differences between them of over 0.2 eV (0.87 on average) were 58% off, and 86% had the right sign. So rev-vdW-DF2 missed our pass mark (0.2 eV and 25%, with differences under 50% off and 85% right in sign). RPBE met it. Trends between faces are barely tested. No measured case had a halogen, a precursor or a large ligand, or was on Mo or a silicide.", "In all 26 whole reactions that were checked against tabulated enthalpies (of metal halides, carbonyls and RuO₄), all four methods put the way from the gaseous precursor to the film too far uphill, by a mean 1.6 to 1.9 eV a molecule (47% to 57% of the mean size). Their spread doesn't show this error, and how it's shared among the steps is unknown.", "That check is of clean faces. Among spectators only two values were checked, water's binding among O on Ru and CO's barrier to burning among O on Rh (with 0.44 of a layer, against the measured 0.5), and the mean absolute error was 0.18 eV (20% of the mean size) in rev-vdW-DF2, 0.33 (37%) in r²SCAN+rVV10, 0.18 (21%) in optB88-vdW and 0.27 (30%) in RPBE. These are too few for a pass.", "A lower arrangement may exist. A fragment that is no step's reactant has seldom had such a start.", "Of 161 random states and tops on covered faces, a search twice as long from another seed found one lower by over 0.1 eV for 29 (18%), by 1.12 eV at most, and only a higher one for 25. It found one for 1 of the 2 that had none.", "In 14 random cases with no spin in the narrower cells, VASP's r²SCAN+rVV10 gave the saddles' heights over their two ends within 0.008 eV of this program's on average (1.0% of their mean size), and 0.04 eV at worst."], "outcome": "On the lowest proposed path DFT couldn't converge this step's saddle, so the barrier is only an estimate, which may be too high or too low. The top is no stationary point: DFT relaxed it with its reacting coordinates held where PET-MAD's path was highest, and with springs on any other bond within the adsorbate that was about to part. ", "top_above_the_reactants_eV": {"clean": {"rev-vdW-DF2": 1.62, "r²SCAN+rVV10": 1.82, "optB88-vdW": 1.64, "RPBE": 1.98}}, "top_above_the_free_molecule_eV": {"clean": {"rev-vdW-DF2": -0.48, "r²SCAN+rVV10": -0.69, "optB88-vdW": -0.59, "RPBE": 1.4}}, "in_rev-vdW-DF2": {"apart": {"NiCp(NO)*": "Ni to 6 Ni; C to 1 Ni (×5); N to 1 Ni"}, "at_the_top": {"bonds_to_the_slab_Å": {"Ni1–Ni(l)": [2.36, 2.37, 2.38, 2.5, 2.62, 2.71], "C2–Ni(l)": [2.02], "C4–Ni(l)": [2.13], "C6–Ni(l)": [2.02], "C8–Ni(l)": [2.19], "C10–Ni(l)": [2.06], "N12–Ni(l)": [1.76]}, "own_bonds_Å": {"C2–C4": 1.44, "C4–C6": 1.47, "C6–C8": 1.43, "C2–C10": 1.46, "C8–C10": 1.48, "Ni1–N12": 1.76, "N12–O13": 1.2}, "bader_charge_e": -0.46, "bader_charges_e": {"Ni1": 0.28, "C2": -0.12, "C4": -0.14, "C6": -0.12, "C8": -0.09, "C10": -0.15, "N12": -0.07, "O13": -0.4}, "work_function_eV": {"the_layer_alone": 5.3, "with_it": 4.53}, "moment_of_the_cell_μB": {"the_layer_alone": 1.29, "with_it": 3.3}, "wavenumbers_cm-1": "33 49 80 93 115 127 182 227 229 283 291 347 448 530 537 572 663 727 750 764 774 841 851 925 939 992 1017 1037 1209 1250 1292 1341 1358 1575 2940 3075 3100 3103 3114", "structure_Å": "Ni1 0.00 0.00 3.35; C2 -0.10 -3.19 5.01; H3 -1.04 -3.57 5.43; C4 0.39 -1.85 5.16; H5 -0.11 -1.08 5.75; C6 1.82 -1.86 4.86; H7 2.53 -1.11 5.22; C8 2.17 -3.17 4.40; H9 3.18 -3.57 4.32; C10 0.97 -4.03 4.48; H11 1.08 -5.09 4.76; N12 -0.09 1.49 4.29; O13 -0.38 1.83 5.41; Ni(l) -1.38 1.18 1.63; Ni(l) 0.39 2.28 2.80; Ni(l) -0.33 -2.34 3.20; Ni(l) 2.01 0.66 1.66; Ni(l) 0.34 -1.03 1.25; Ni(l) 2.00 -1.62 2.86; Ni(l) 0.04 -4.83 2.83"}}, "notes": ["NiCp(NO)* is bound differently on the clean face (Ni to 1 Al and 2 Ni; N to 2 Al and 1 Ni; O to 1 Al), so the two faces' values are of unlike states."], "doubts": ["Some of these results are doubtful; see the notes after them."], "notes_on_the_results": {"doubts": ["NiCp(NO)* moves distant atoms of the slab or the layer by up to 0.65 Å, so its energy may include a change of the face itself.", "NiCp(NO)* has a moment in r²SCAN+rVV10 that differs from rev-vdW-DF2's by over 2 μB, so that energy may include the slab's own magnetism.", "In rev-vdW-DF2 1 of 5 starts of NiCp(NO)* didn't stay as they were. The lowest of those moved an atom of the surface by 2.2 Å, 0.17 eV above the given state.", "The top moves distant atoms of the slab or the layer by up to 0.48 Å, so its energy may include a change of the face itself.", "The top has a moment in r²SCAN+rVV10 that differs from rev-vdW-DF2's by over 2 μB, so that energy may include the slab's own magnetism.", "The layer alone has a moment in r²SCAN+rVV10 and RPBE that differs from rev-vdW-DF2's by over 2 μB, so that energy may include the slab's own magnetism.", "The layer alone had the program's warning on its electronic state: unconfirmed state.", "Another path has a saddle in rev-vdW-DF2, at +0.80 eV from this top."]}, "run_times": ["a search for a fragment's layers with the learned potential PET-MAD (86 atoms): 1,406 s on 16 vCPUs (AMD EPYC).", "anneals by molecular dynamics, and relaxations with a learned potential, and not DFT (85 atoms): 86 s on one shared H100.", "relaxations with a learned potential, and not DFT (85 atoms): 1 s on one shared H100.", "rev-vdW-DF2 relaxation of a slab in our DFT code, 5 runs (85 atoms): 142 to 207 s each on 16 vCPUs (AMD EPYC).", "rev-vdW-DF2 single point on a slab in our DFT code, with a search for lower electronic states, 4 runs (85 to 98 atoms): 182 to 466 s each on 16 vCPUs (AMD EPYC, Intel Xeon).", "a search for a fragment's poses with the learned potential PET-MAD (98 atoms): 1,317 s on 16 vCPUs (Intel Xeon).", "a search for a step's saddles with the learned potential PET-MAD (98 atoms): 1,447 s on 16 vCPUs (AMD EPYC).", "rev-vdW-DF2 search for a saddle and its ends in our DFT code, with the learned potential PET-MAD choosing the steps (98 atoms): 2,838 s on 16 vCPUs (AMD EPYC).", "r²SCAN+rVV10 single point on a slab in our DFT code, with a search for lower electronic states, 2 runs (85 to 98 atoms): 538 to 1,963 s each on 16 vCPUs (AMD EPYC, Intel Xeon).", "optB88-vdW single point on a slab in our DFT code, with a search for lower electronic states, 2 runs (85 to 98 atoms): 251 to 643 s each on 16 vCPUs (AMD EPYC).", "RPBE single point on a slab in our DFT code, with a search for lower electronic states, 2 runs (85 to 98 atoms): 185 to 316 s each on 16 vCPUs (AMD EPYC).", "rev-vdW-DF2 force constants of an adsorbate by finite differences in our DFT code, 3 runs (98 atoms): 699 to 750 s each on 16 vCPUs (AMD EPYC)."]}